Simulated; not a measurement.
{"material": "amorphous SiO₂/largely crystalline HfO₂ with an oxide layer of Te", "family": "dipole layers between amorphous silica and largely crystalline hafnia", "design": {"dopant": "Te", "codopant": null, "share": 50}, "added_cations_1e14_per_cm2": {"Te": 7.26}, "method": "Learned potentials made this structure. NEP89 quenched the two films, and PET-MAD relaxed them, and then, with every mass set to 25 u, melted the middle of the stack at 5000 K, held it at 3200 K for 4.5 ps, cooled it to 1400 K in 9 ps and then to 100 K, and relaxed it. r²SCAN at 500 eV (PAW, Γ point, dipole correction) then relaxed it for up to 12 steps, towards 0.12 eV/Å. Atoms tagged 0 stayed where the potentials put them, and those tagged 2 moved as one body. The undoped stacks' and crystalline oxides' values were calculated beforehand in the DFT code, with the same PAW files. A threshold shift is the vacuum step of a blank, which is the same stack with a layer of HfO₂, less this stack's.", "check_against_measurements": "This method missed its check: for six elements, differences between mean shifts were 0.32 V off, where 0.25 was allowed and predicting no change gives 0.44. That supports a large change's direction, and not its size. The other quantities are unchecked. No measured shift was compared for Te.", "limits": "There is no silicon channel, gate metal or fixed charge, and the layer was put at the interface by hand. The potentials have no explicit long-range electrostatics. PET-MAD's energies favour large dipoles more than r²SCAN's do, so it probably exaggerates differences between layers. The slab's free faces can set its gap. The melt's height is fixed by an assumed volume for each oxide, which the added thickness mostly repeats.", "note": "This is one small glass. Its step scatters from glass to glass by 0.6 to 1.2 V, depending on the layer, so only the mean of many is a prediction. A state's shares are as the DFT code divides it among the atoms, and another division would give other shares.", "zero_of_the_shifts": "The blank only adds HfO₂ to HfO₂, which should shift nothing, yet its vacuum step lies 0.26 ± 0.05 V from that of the stack with no layer, for an unknown cause. So the zero of these shifts is unsure by about that much, and those from the blank were mostly more negative than the measured ones.", "threshold_shift_of_all_cells_V": {"mean": -0.907, "standard_error": 0.072, "cells": 128, "mean_from_the_stack_with_no_layer": -0.642}, "r2SCAN": {"vacuum_step_hafnia_less_silica_eV": -1.625, "slab_gap_eV": 3.206, "highest_filled_state_shares": {"O": 0.78, "Si": 0.03, "Hf": 0.0, "Te": 0.19}, "lowest_empty_state_shares": {"O": 0.48, "Si": 0.0, "Hf": 0.09, "Te": 0.43}, "threshold_shift_V": 0.709, "largest_force_left_eV_per_angstrom": 0.311, "dopants": {"Te": {"effective_coordination_number": 3.45, "oxygen_bond_angstrom": 1.933, "share_of_its_oxygens_on_Si": 0.46, "share_of_its_oxygens_on_Hf": 0.5}}, "Si_O_Si_bridges": 39, "oxygens_on_one_Si": 18, "O_O_bonds": 0}, "structure_from_the_learned_potentials": {"cell_angstrom": [10.5, 10.5, 31.0], "elements": "O O O O O O O O O O Si O O Si O Si O Si Si Si O O Si O Si Si O O O O O O O O O Si Si Si Si O O O O Si Si Si Si O O O O O O Si O Si Si Si O Si Si O O O Si O O O O O O O O O Hf O O Hf O O O O Hf Hf O Hf Hf O O O O O O O Hf Hf Hf O O O Hf O O O O Hf O O O O O Hf Hf O O O O Hf O O O Hf Hf O O Hf Hf O O O Hf O Hf O O Hf Hf O Hf O Hf O O O O O O Te O O O Te Te O O O O O Te Te Te O Te O Te O O O", "tags": "111111010110011001101100110001111110100000001100101011010100010101000000212212122222111121121111122112211112221212222211212122112222211111212211111111111111111111111111", "positions_angstrom": [[10.061, 7.871, 13.863], [3.396, 9.486, 11.944], [8.813, 9.689, 10.843], [0.808, 0.503, 10.768], [9.855, 4.701, 11.345], [7.736, 7.282, 15.203], [4.453, 9.65, 7.21], [6.179, 3.606, 14.723], [8.537, 1.467, 6.762], [8.678, 7.035, 11.044], [3.553, 7.992, 12.539], [7.376, 3.233, 5.449], [0.946, 4.693, 7.45], [0.92, 6.915, 13.877], [5.596, 0.162, 11.046], [6.876, 3.673, 9.372], [5.668, 2.308, 6.974], [7.255, 0.2, 15.362], [1.536, 1.99, 10.743], [7.638, 4.477, 6.49], [7.441, 4.778, 10.385], [6.996, 2.106, 9.833], [7.037, 1.801, 6.234], [3.736, 7.984, 9.269], [9.529, 4.819, 16.686], [10.109, 10.197, 9.992], [4.227, 7.091, 6.862], [0.634, 2.072, 7.042], [2.06, 8.692, 7.344], [3.655, 3.529, 18.248], [2.047, 7.394, 12.787], [4.427, 7.034, 11.498], [7.137, 1.222, 14.118], [0.918, 2.801, 12.001], [7.66, 8.534, 12.875], [10.15, 5.696, 7.474], [7.868, 8.412, 11.277], [1.544, 3.213, 7.78], [5.978, 0.838, 9.621], [6.539, 0.26, 5.857], [0.088, 8.867, 9.176], [5.784, 6.479, 8.839], [7.687, 3.846, 7.988], [4.573, 2.698, 8.1], [4.482, 8.998, 15.339], [5.107, 7.426, 10.046], [0.469, 8.68, 7.594], [9.09, 5.178, 6.349], [6.448, 8.281, 10.488], [5.279, 3.87, 9.014], [0.976, 1.319, 15.336], [10.352, 9.984, 6.818], [3.096, 1.714, 11.193], [6.71, 2.669, 13.496], [9.738, 0.863, 8.949], [8.52, 8.304, 14.25], [5.798, 6.813, 7.232], [8.858, 5.571, 10.422], [4.536, 1.378, 9.055], [9.944, 0.983, 7.348], [3.575, 8.362, 7.68], [5.885, 9.812, 15.356], [6.461, 5.6, 6.403], [0.214, 3.809, 16.054], [6.073, 9.755, 7.073], [7.43, 0.978, 16.772], [9.519, 5.755, 8.967], [6.605, 8.215, 6.921], [3.15, 3.108, 7.439], [6.627, 10.364, 8.489], [1.504, 2.949, 9.367], [10.481, 7.232, 7.077], [4.643, 1.322, 23.734], [2.892, 5.854, 21.875], [1.14, 8.043, 25.124], [1.138, 9.296, 23.541], [0.491, 5.386, 13.607], [6.389, 5.458, 24.023], [7.912, 0.797, 19.778], [1.143, 6.571, 23.736], [6.389, 4.083, 25.494], [8.137, 9.298, 23.541], [9.89, 5.46, 24.024], [4.642, 2.791, 25.125], [8.548, 9.739, 15.043], [1.177, 1.667, 21.542], [8.306, 7.304, 21.522], [1.162, 9.313, 16.788], [8.14, 6.574, 23.733], [6.499, 5.721, 18.345], [1.612, 7.09, 15.325], [1.143, 4.045, 23.544], [6.173, 3.072, 21.32], [4.589, 5.414, 19.987], [2.685, 4.651, 19.806], [1.046, 7.16, 21.603], [8.265, 2.027, 18.272], [2.892, 1.643, 25.551], [2.89, 4.084, 25.502], [8.977, 4.045, 17.999], [7.974, 1.792, 21.515], [9.885, 1.645, 25.551], [2.892, 6.895, 25.551], [5.004, 7.909, 19.526], [4.271, 8.24, 16.734], [9.963, 4.632, 19.911], [1.295, 0.417, 19.963], [6.39, 9.335, 25.499], [8.141, 1.326, 23.725], [4.64, 6.573, 23.732], [2.824, 8.352, 21.23], [9.888, 0.209, 24.024], [4.563, 1.961, 21.604], [6.389, 6.892, 25.55], [9.89, 6.894, 25.55], [4.646, 9.298, 23.539], [4.637, 4.046, 23.542], [2.89, 0.209, 24.024], [8.347, 5.896, 20.095], [9.815, 0.938, 21.963], [1.139, 1.321, 23.741], [4.637, 6.921, 21.399], [4.642, 8.042, 25.123], [2.976, 0.625, 21.979], [2.89, 9.336, 25.492], [8.14, 2.793, 25.12], [1.374, 7.244, 17.302], [9.992, 8.305, 21.519], [8.14, 4.051, 23.538], [6.395, 1.642, 25.548], [8.139, 8.043, 25.125], [9.889, 4.086, 25.495], [6.392, 0.206, 24.023], [2.966, 3.053, 21.032], [6.338, 0.56, 21.897], [4.861, 6.589, 17.816], [6.688, 4.701, 20.009], [6.368, 5.808, 21.825], [1.14, 2.794, 25.128], [6.284, 8.291, 21.707], [2.891, 5.456, 24.028], [9.885, 9.336, 25.496], [2.886, 6.1, 18.015], [6.376, 3.017, 18.451], [1.069, 5.93, 20.005], [1.317, 8.3, 19.111], [8.4, 4.807, 15.531], [6.756, 5.549, 14.708], [3.318, 10.195, 15.214], [4.353, 8.078, 13.985], [7.944, 8.503, 19.815], [1.378, 10.021, 15.074], [1.135, 2.532, 17.158], [4.591, 1.227, 19.654], [5.428, 5.87, 15.957], [1.078, 3.844, 18.645], [10.162, 1.589, 17.803], [10.201, 6.188, 17.229], [2.578, 9.553, 19.704], [4.8, 2.106, 17.989], [6.372, 9.411, 20.127], [5.492, 2.428, 12.435], [10.038, 3.767, 12.993], [8.349, 3.28, 20.175], [4.312, 0.788, 12.33], [9.933, 5.787, 21.96], [7.998, 3.371, 12.787], [0.304, 3.309, 21.043]]}, "structure_after_r2SCAN": {"cell_angstrom": [10.5, 10.5, 31.0], "elements": "O O O O O O O O O O Si O O Si O Si O Si Si Si O O Si O Si Si O O O O O O O O O Si Si Si Si O O O O Si Si Si Si O O O O O O Si O Si Si Si O Si Si O O O Si O O O O O O O O O Hf O O Hf O O O O Hf Hf O Hf Hf O O O O O O O Hf Hf Hf O O O Hf O O O O Hf O O O O O Hf Hf O O O O Hf O O O Hf Hf O O Hf Hf O O O Hf O Hf O O Hf Hf O Hf O Hf O O O O O O Te O O O Te Te O O O O O Te Te Te O Te O Te O O O", "tags": "111111010110011001101100110001111110100000001100101011010100010101000000212212122222111121121111122112211112221212222211212122112222211111212211111111111111111111111111", "positions_angstrom": [[10.023, 7.617, 13.824], [3.426, 9.468, 11.96], [8.795, 9.714, 10.817], [0.832, 0.483, 10.75], [9.909, 4.84, 11.395], [7.609, 7.224, 15.11], [4.453, 9.65, 7.21], [6.427, 3.484, 14.63], [8.537, 1.467, 6.762], [8.655, 7.069, 10.973], [3.583, 7.964, 12.526], [7.376, 3.233, 5.449], [0.946, 4.693, 7.45], [0.973, 6.804, 13.923], [5.588, 0.155, 11.038], [6.876, 3.673, 9.372], [5.668, 2.308, 6.974], [7.399, 0.145, 15.118], [1.545, 1.974, 10.724], [7.638, 4.477, 6.49], [7.462, 4.778, 10.374], [6.997, 2.105, 9.823], [7.037, 1.801, 6.234], [3.736, 7.984, 9.269], [9.59, 4.688, 16.423], [10.112, 10.197, 9.988], [4.227, 7.091, 6.862], [0.634, 2.072, 7.042], [2.06, 8.692, 7.344], [3.769, 3.415, 18.014], [2.084, 7.412, 12.878], [4.416, 6.994, 11.468], [7.45, 1.166, 13.88], [0.885, 2.788, 11.949], [7.674, 8.509, 12.831], [10.15, 5.696, 7.474], [7.854, 8.432, 11.23], [1.544, 3.213, 7.78], [5.978, 0.838, 9.621], [6.539, 0.26, 5.857], [0.088, 8.867, 9.176], [5.784, 6.479, 8.839], [7.687, 3.846, 7.988], [4.573, 2.698, 8.1], [4.665, 8.966, 15.21], [5.1, 7.423, 10.035], [0.469, 8.68, 7.594], [9.09, 5.178, 6.349], [6.418, 8.306, 10.476], [5.279, 3.87, 9.014], [0.96, 1.04, 15.223], [10.352, 9.984, 6.818], [3.104, 1.73, 11.189], [6.88, 2.592, 13.331], [9.738, 0.863, 8.949], [8.526, 8.175, 14.182], [5.798, 6.813, 7.232], [8.868, 5.591, 10.42], [4.536, 1.378, 9.055], [9.944, 0.983, 7.348], [3.575, 8.362, 7.68], [5.96, 9.904, 15.0], [6.461, 5.6, 6.403], [0.238, 3.641, 15.794], [6.073, 9.755, 7.073], [7.489, 0.904, 16.54], [9.519, 5.755, 8.967], [6.605, 8.215, 6.921], [3.15, 3.108, 7.439], [6.627, 10.364, 8.489], [1.504, 2.949, 9.367], [10.481, 7.232, 7.077], [4.716, 1.064, 23.397], [2.894, 5.611, 21.519], [1.214, 7.785, 24.787], [1.211, 9.039, 23.204], [0.758, 5.255, 13.584], [6.463, 5.2, 23.686], [8.008, 0.633, 19.501], [1.216, 6.313, 23.399], [6.462, 3.826, 25.157], [8.21, 9.041, 23.204], [9.964, 5.202, 23.687], [4.716, 2.533, 24.788], [8.652, 9.603, 14.976], [1.278, 1.674, 21.263], [8.357, 7.112, 21.247], [1.37, 9.211, 16.952], [8.213, 6.316, 23.396], [6.571, 5.564, 18.045], [1.54, 7.077, 15.427], [1.217, 3.787, 23.207], [6.285, 2.889, 21.028], [4.658, 5.21, 19.728], [2.707, 4.456, 19.579], [1.124, 7.076, 21.22], [8.38, 1.871, 18.016], [2.966, 1.386, 25.214], [2.963, 3.826, 25.165], [8.948, 3.879, 17.671], [8.044, 1.62, 21.206], [9.959, 1.387, 25.214], [2.966, 6.637, 25.214], [5.093, 7.713, 19.295], [4.746, 8.225, 16.617], [10.023, 4.558, 19.509], [1.4, 0.479, 19.662], [6.463, 9.077, 25.162], [8.214, 1.069, 23.388], [4.714, 6.315, 23.395], [3.016, 8.15, 21.149], [9.961, -0.049, 23.687], [4.722, 1.774, 21.306], [6.462, 6.634, 25.214], [9.964, 6.637, 25.213], [4.72, 9.04, 23.202], [4.711, 3.788, 23.206], [2.963, -0.049, 23.687], [8.398, 5.756, 19.776], [9.932, 0.95, 21.657], [1.213, 1.064, 23.404], [4.692, 6.717, 21.118], [4.715, 7.785, 24.786], [3.06, 0.309, 21.559], [2.964, 9.078, 25.156], [8.214, 2.535, 24.783], [1.321, 7.132, 17.476], [10.007, 8.14, 21.35], [8.214, 3.793, 23.201], [6.468, 1.384, 25.211], [8.213, 7.785, 24.788], [9.962, 3.828, 25.158], [6.466, -0.052, 23.686], [3.133, 2.858, 20.808], [6.4, 0.36, 21.59], [4.941, 6.441, 17.524], [6.767, 4.543, 19.692], [6.461, 5.612, 21.537], [1.214, 2.536, 24.791], [6.364, 8.114, 21.402], [2.965, 5.198, 23.691], [9.959, 9.078, 25.159], [2.964, 6.08, 17.821], [6.472, 2.869, 18.225], [1.105, 5.907, 19.545], [1.36, 8.287, 19.321], [8.578, 4.874, 15.184], [6.791, 5.466, 14.481], [3.397, 10.054, 15.243], [4.453, 7.994, 13.923], [8.046, 8.315, 19.517], [1.485, 9.747, 15.16], [1.24, 2.403, 16.865], [4.698, 1.102, 19.341], [5.402, 5.665, 15.686], [1.174, 3.797, 18.242], [10.285, 1.506, 17.613], [10.211, 5.992, 17.163], [2.701, 9.581, 19.765], [4.903, 2.004, 17.696], [6.447, 9.168, 19.78], [5.562, 2.396, 12.395], [10.078, 3.768, 12.951], [8.522, 3.134, 19.934], [4.309, 0.791, 12.319], [10.033, 5.601, 21.602], [8.091, 3.324, 12.548], [0.662, 3.361, 20.586]]}, "run_times": ["melt and quench of 2 cells with the learned potential PET-MAD, 64 runs (168 atoms): 2,813 to 6,024 s each on 4 vCPUs (AMD EPYC, Intel Xeon).", "r²SCAN relaxation, 128 runs (168 atoms): 122 to 810 s each on 16 vCPUs (AMD EPYC, Intel Xeon).", "HSE06 single point, 4 runs (168 atoms): 427 to 714 s each on 16 vCPUs (AMD EPYC, Intel Xeon)."]}